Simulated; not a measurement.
{"formula": "Rb2Ca3Br8", "space_group": "C2/m", "property": "relaxed structure and formation energy", "method": {"name": "r²SCAN+rVV10", "program": "dft"}, "notes": ["A learned potential took the relaxation's first steps, and DFT finished it. No distortion of lower symmetry was looked for, except any that an order of spins or orbitals brings, so the crystal may be unstable against one.", "The hull is built from a list of measured and predicted phases of these elements, in the same method. Most of those were relaxed by a learned potential and then loosely by DFT, which in a few left the potential's cell as it was.", "A label such as Ca1 counts that element's sites, in the structure's order.", "The formation energy is relative to bcc Rb, fcc Ca and solid Br₂.", "Our list of phases has no other structure of this formula, so none was compared.", "The gap of a halide in r²SCAN+rVV10 is typically 25 to 35% too narrow, by our tests."], "structure": {"cell": {"a": 16.316, "b": 8.558, "c": 7.377, "beta": 108.25}, "sites": [["Rb", "4i", 0.2649, 0, 0.8333], ["Ca", "2a", 0, 0, 0], ["Ca", "4h", 0, 0.2592, 0.5], ["Br", "4i", 0.1012, 0, 0.4039], ["Br", "4i", 0.3867, 0, 0.5426], ["Br", "8j", 0.103, 0.2322, 0.8949]], "relaxed_in": "r²SCAN+rVV10", "before_relaxation": {"source": "a calculated one from the Alexandria database", "space_group": "C2/m", "cell": {"a": 16.673, "b": 8.763, "c": 7.526, "beta": 108.45}, "sites": [["Rb", "4i", 0.2684, 0, 0.8349], ["Ca", "2a", 0, 0, 0], ["Ca", "4h", 0, 0.2584, 0.5], ["Br", "4i", 0.099, 0, 0.4026], ["Br", "4i", 0.3906, 0, 0.5448], ["Br", "8j", 0.1028, 0.2268, 0.8915]]}}, "values": {"formation_energy_eV_per_atom": -2.207, "energy_above_hull_meV_per_atom": 30, "cohesive_energy_eV_per_atom": 3.76, "band_gap_eV": 5.13, "gap_is_direct": false, "least_direct_gap_eV": 5.23, "density_g_per_cm3": 3.16, "volume_Å3_per_atom": 37.62, "magnetic_order": "none", "dimensions_of_bonding": 3, "is_polar": false, "nearest_neighbours_Å": {"Ca–Br": 2.85, "Rb–Br": 3.35}, "neighbours": {"Rb": "6 Br (3 at 3.35 and 3 at 3.45 Å) [RbBr₆ trigonal prism]", "Ca1": "6 Br (4 at 2.86 and 2 at 2.92 Å) [CaBr₆ octahedron, angles 85 to 95°]", "Ca2": "6 Br (2 at 2.85, 2 at 2.88 and 2 at 2.98 Å) [CaBr₆ octahedron, angles 84 to 98°]", "Br1": "3 Ca (1 at 2.92 and 2 at 2.98 Å) and 1 Rb at 3.45 Å", "Br2": "2 Ca at 2.85 Å (93° apart) and 1 Rb at 3.35 Å", "Br3": "2 Ca at 2.86 and 2.88 Å (97° apart) and 2 Rb at 3.35 and 3.45 Å"}, "lowest_mixture_of_other_formulas": [{"formula": "RbCaBr3", "space_group": "Cmcm", "share_of_atoms": 0.769, "formation_energy_eV_per_atom": -2.219, "structure_is_by_analogy": true}, {"formula": "CaBr2", "space_group": "R-3m", "share_of_atoms": 0.231, "formation_energy_eV_per_atom": -2.298, "structure_is_from": "Alexandria"}], "energy_above_that_mixture_meV_per_atom": 30}, "notes_on_the_results": {"notes": ["Through its 6 Br, each Ca shares edges with 4 Ca. That count leaves out Rb.", "The CaBr₂ in the mixture lies 7 meV per atom below a measured form, which is in space group Pnnm (COD 4031227).", "The relaxed crystal is itself among the listed phases, one from Alexandria.", "No moments survive from a start with parallel spins.", "The band gap is indirect, from the zone-boundary point k = (0.5, 0.5, −0.5) to Γ. The least direct gap lies at Γ. Here k is in the reciprocal axes of the conventional cell."], "on_the_method": {"known_error": "On compounds with a large volume per atom in our tests, it missed measured formation enthalpies by 0.06 eV per atom and volumes by 1.7% on average. Its competing phases and elements may have used any of our builds. Put on one zero, their energies agreed within 0.13 meV per atom in nine of ten, but about one magnetic run in fifty ended in another state."}}, "run_times": {"relaxation_and_ground_state": ["The learned potential PET-MAD, first guess at the structure, which DFT may not use (13 atoms): 15 s on 4 vCPUs (AMD EPYC).", "r²SCAN+rVV10 single point (13 atoms, 24 k-points, spin-polarised): 15 s on 4 vCPUs (Intel Xeon).", "r²SCAN+rVV10 relaxation, 2 runs (13 atoms): 10 s (84 k-points, 2 steps) and 22 s (24 k-points, 5 steps) on 16 vCPUs.", "r²SCAN+rVV10 single point with band energies, 2 runs (13 atoms, 24 k-points): 6 s (bands at 27 k-points) and 9 s (bands at 65 k-points) on 16 vCPUs (AMD EPYC).", "Together these used 15 vCPU-minutes."]}}